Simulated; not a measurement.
{"series": "Wet etching of Sc(OH)₂(H₂O)–NHSc(OH)₂(H₂O), with 3 further water molecules", "what_changes": "the etchant", "about": "These values are gathered from the members' own records, and the series may have further members that aren't given here. A pair of members is compared in the methods that have both. The methods disagree on it if two put it in opposite orders, each by more than any stated margin, and it's otherwise too close to tell if one is within that margin. Signs are counted likewise. A percentage is null where the mean size is within the margin. Agreement between methods doesn't show that they're right.", "quantities": [{"quantity": "the free-energy barrier at 25 °C, in kJ/mol, as the largest rise from the separate reactants, their complex or an intermediate", "methods_and_checks": ["Each cluster is a free molecule, whose name gives the bond that breaks after a dash, or as atoms 1 and 2 of its SMILES, and one step's rate isn't a film's etch rate. The functionals' values are def2-TZVPD single points by PySCF 2.15.1, in SMD water unless another continuum is named, on B3LYP-D4's structures, which a learned potential proposed, and with B3LYP-D4's vibrations. Any CCSD(T) is Psi4 1.11's DLPNO, with MP2's correction to the basis limit and ωB97M-V's solvation. The separate reactants are the cluster alone, and the etchant with its waters, each at 1 mol/L but for water, which is pure. Every method's barrier is along the path whose top is the lowest found by ωB97M-V, though it may start from a minimum beside that path, and every method's highest free energy is on that same path, which needn't be the lowest by the other methods. These calculations missed their check against measurements. ωB97M-V's barriers are 13 kJ/mol (17%) off on average for molecules in water, and order 49 of 53 clearly different pairs rightly, but its differences are about as far off as the measured ones are large. Against films' etch rates it's 27 kJ/mol (30%) off for Si, Ge and their compounds, and 44 (54%) too low for metals' oxides. It orders only 24 of 35 clear pairs of films rightly, and wrongly makes nitride faster than silica in dilute HF, and Ge slower than Si in H₂O₂.", "A metal starts with at most four neighbours here, fewer than it has in many solids, and so may react far more easily than its film. Its levels include its uptake of water, which is taken to be fast, so they aren't like for like with a nonmetal's. It can take up only the case's own few waters, which it shares with any second metal, so it may still have too few.", {"for": ["OH⁻", "H₃O⁺ (hydrolysis)"], "about": "Water's own path also runs in such a bath, so a barrier above water's doesn't mean that this etchant slows the step."}, {"for": ["HF with H₃O⁺", "HCl"], "about": "The etchant's parts start together, and the cost of bringing them together from a dilute bath is left out."}], "members": [{"member": "water", "note": "Hydrolysis. The cluster's form has NH₂(Sc)(Sc) and OH(Sc) in place of the named form's NH(Sc)(Sc) and OH₂(Sc), since none was found that is clearly lower by ωB97M-V.", "ωB97M-V": 56.9, "PBE0-D3(BJ)": 46.4, "r²SCAN-D4": 44.0, "LC-ωPBE-D3(BJ)": 52.7, "ωB97M-V in C-PCM": 59.1}, {"member": "OH⁻", "note": "Hydrolysis. The cluster's form has NH₂(Sc)(Sc) and OH(Sc) in place of the named form's NH(Sc)(Sc) and OH₂(Sc), since none was found that is clearly lower by ωB97M-V.", "ωB97M-V": 44.0, "PBE0-D3(BJ)": 34.9, "r²SCAN-D4": 33.9, "LC-ωPBE-D3(BJ)": 39.9, "ωB97M-V in C-PCM": 46.0}, {"member": "H₃O⁺ (hydrolysis)", "note": "Hydrolysis. The cluster's form has NH₂(Sc)(Sc) and OH(Sc) in place of the named form's NH(Sc)(Sc) and OH₂(Sc), since none was found that is clearly lower by ωB97M-V.", "ωB97M-V": 55.4, "PBE0-D3(BJ)": 49.0, "r²SCAN-D4": 48.1, "LC-ωPBE-D3(BJ)": 53.7, "ωB97M-V in C-PCM": 53.1}, {"member": "HF", "note": "Binding first. The cluster's form has NH₂(Sc)(Sc) and OH(Sc) in place of the named form's NH(Sc)(Sc) and OH₂(Sc), since none was found that is clearly lower by ωB97M-V.", "ωB97M-V": 57.9, "PBE0-D3(BJ)": 45.1, "r²SCAN-D4": 39.7, "LC-ωPBE-D3(BJ)": 54.0, "ωB97M-V in C-PCM": 62.8}, {"member": "F⁻", "note": "Binding first. The cluster's form has NH₂(Sc)(Sc) and OH(Sc) in place of the named form's NH(Sc)(Sc) and OH₂(Sc), since none was found that is clearly lower by ωB97M-V.", "ωB97M-V": 47.1, "PBE0-D3(BJ)": 39.4, "r²SCAN-D4": 36.6, "LC-ωPBE-D3(BJ)": 45.7, "ωB97M-V in C-PCM": 53.6}, {"member": "HF₂⁻", "note": "Binding first. The cluster's form has NH₂(Sc)(Sc) and OH(Sc) in place of the named form's NH(Sc)(Sc) and OH₂(Sc), since none was found that is clearly lower by ωB97M-V.", "ωB97M-V": 46.9, "PBE0-D3(BJ)": 41.1, "r²SCAN-D4": 33.4, "LC-ωPBE-D3(BJ)": 45.3, "ωB97M-V in C-PCM": 52.5}, {"member": "HF with H₃O⁺", "note": "Binding first. Its zero leaves out the coming together of HF and H₃O⁺ from a dilute bath, whose free energy is +21 kJ/mol by ωB97M-V at 1 mol/L, from three waters round each. The cluster's form has NH₂(Sc)(Sc) and OH(Sc) in place of the named form's NH(Sc)(Sc) and OH₂(Sc), since none was found that is clearly lower by ωB97M-V.", "ωB97M-V": 53.9, "PBE0-D3(BJ)": 42.6, "r²SCAN-D4": 38.5, "LC-ωPBE-D3(BJ)": 48.6, "ωB97M-V in C-PCM": 57.8}, {"member": "H₃PO₄", "note": "Binding first. The cluster's form has NH₂(Sc)(Sc) and OH(Sc) in place of the named form's NH(Sc)(Sc) and OH₂(Sc), since none was found that is clearly lower by ωB97M-V.", "ωB97M-V": 66.3, "PBE0-D3(BJ)": 63.3, "r²SCAN-D4": 58.2, "LC-ωPBE-D3(BJ)": 67.1, "ωB97M-V in C-PCM": 65.1}, {"member": "HCl", "note": "Binding first. Its zero leaves out the coming together of Cl⁻ and H₃O⁺ from a dilute bath, whose free energy is +22 kJ/mol by ωB97M-V at 1 mol/L, from three waters round each. The cluster's form has NH₂(Sc)(Sc) and OH(Sc) in place of the named form's NH(Sc)(Sc) and OH₂(Sc), since none was found that is clearly lower by ωB97M-V.", "ωB97M-V": 67.3, "PBE0-D3(BJ)": 61.5, "r²SCAN-D4": 49.3, "LC-ωPBE-D3(BJ)": 64.5, "ωB97M-V in C-PCM": 74.9}, {"member": "H₂O₂, keeping its O–O bond", "note": "Binding first. The cluster's form has NH₂(Sc)(Sc) and OH(Sc) in place of the named form's NH(Sc)(Sc) and OH₂(Sc), since none was found that is clearly lower by ωB97M-V.", "ωB97M-V": 56.3, "PBE0-D3(BJ)": 48.0, "r²SCAN-D4": 48.2, "LC-ωPBE-D3(BJ)": 55.5, "ωB97M-V in C-PCM": 56.5}], "agreement": {"margin": 4.0, "all methods": {"on_each_member's_sign": {"agree": 10, "disagree": 0}, "on_each_pair's_order": {"agree": 20, "disagree": 5, "too_close_to_tell": 20}}, "PBE0-D3(BJ) against ωB97M-V": {"on_each_member's_sign": {"agree": 10, "disagree": 0}, "on_each_pair's_order": {"agree": 28, "disagree": 0, "too_close_to_tell": 17}, "mean_difference": -8.07, "mean_absolute_difference_as_percent_of_the_mean_size": 14.6, "mean_absolute_difference_in_changes_between_members_as_percent_of_their_mean_size": 38.8}, "r²SCAN-D4 against ωB97M-V": {"on_each_member's_sign": {"agree": 10, "disagree": 0}, "on_each_pair's_order": {"agree": 27, "disagree": 0, "too_close_to_tell": 18}, "mean_difference": -12.2, "mean_absolute_difference_as_percent_of_the_mean_size": 22.1, "mean_absolute_difference_in_changes_between_members_as_percent_of_their_mean_size": 52.9}, "LC-ωPBE-D3(BJ) against ωB97M-V": {"on_each_member's_sign": {"agree": 10, "disagree": 0}, "on_each_pair's_order": {"agree": 29, "disagree": 0, "too_close_to_tell": 16}, "mean_difference": -2.5, "mean_absolute_difference_as_percent_of_the_mean_size": 4.8, "mean_absolute_difference_in_changes_between_members_as_percent_of_their_mean_size": 24.5}, "ωB97M-V in C-PCM against ωB97M-V": {"on_each_member's_sign": {"agree": 10, "disagree": 0}, "on_each_pair's_order": {"agree": 26, "disagree": 0, "too_close_to_tell": 19}, "mean_difference": 2.94, "mean_absolute_difference_as_percent_of_the_mean_size": 6.6, "mean_absolute_difference_in_changes_between_members_as_percent_of_their_mean_size": 44.1}}}, {"quantity": "the path's highest free energy above the separate reactants at 25 °C, in kJ/mol", "methods_and_checks": ["Each cluster is a free molecule, whose name gives the bond that breaks after a dash, or as atoms 1 and 2 of its SMILES, and one step's rate isn't a film's etch rate. The functionals' values are def2-TZVPD single points by PySCF 2.15.1, in SMD water unless another continuum is named, on B3LYP-D4's structures, which a learned potential proposed, and with B3LYP-D4's vibrations. Any CCSD(T) is Psi4 1.11's DLPNO, with MP2's correction to the basis limit and ωB97M-V's solvation. The separate reactants are the cluster alone, and the etchant with its waters, each at 1 mol/L but for water, which is pure. Every method's barrier is along the path whose top is the lowest found by ωB97M-V, though it may start from a minimum beside that path, and every method's highest free energy is on that same path, which needn't be the lowest by the other methods. These calculations missed their check against measurements. ωB97M-V's barriers are 13 kJ/mol (17%) off on average for molecules in water, and order 49 of 53 clearly different pairs rightly, but its differences are about as far off as the measured ones are large. Against films' etch rates it's 27 kJ/mol (30%) off for Si, Ge and their compounds, and 44 (54%) too low for metals' oxides. It orders only 24 of 35 clear pairs of films rightly, and wrongly makes nitride faster than silica in dilute HF, and Ge slower than Si in H₂O₂.", "A metal starts with at most four neighbours here, fewer than it has in many solids, and so may react far more easily than its film. Its levels include its uptake of water, which is taken to be fast, so they aren't like for like with a nonmetal's. It can take up only the case's own few waters, which it shares with any second metal, so it may still have too few.", {"for": ["OH⁻", "H₃O⁺ (hydrolysis)"], "about": "Water's own path also runs in such a bath, so a barrier above water's doesn't mean that this etchant slows the step."}, {"for": ["HF with H₃O⁺", "HCl"], "about": "The etchant's parts start together, and the cost of bringing them together from a dilute bath is left out."}], "members": [{"member": "water", "ωB97M-V": -12.3, "PBE0-D3(BJ)": -5.5, "r²SCAN-D4": -24.7, "LC-ωPBE-D3(BJ)": -6.4, "ωB97M-V in C-PCM": -30.2}, {"member": "OH⁻", "ωB97M-V": -37.9, "PBE0-D3(BJ)": -23.0, "r²SCAN-D4": -43.1, "LC-ωPBE-D3(BJ)": -25.0, "ωB97M-V in C-PCM": -60.6}, {"member": "H₃O⁺ (hydrolysis)", "ωB97M-V": -73.4, "PBE0-D3(BJ)": -50.8, "r²SCAN-D4": -68.3, "LC-ωPBE-D3(BJ)": -61.5, "ωB97M-V in C-PCM": -101.4}, {"member": "HF", "ωB97M-V": -65.4, "PBE0-D3(BJ)": -41.5, "r²SCAN-D4": -62.6, "LC-ωPBE-D3(BJ)": -54.2, "ωB97M-V in C-PCM": -79.4}, {"member": "F⁻", "ωB97M-V": -23.5, "PBE0-D3(BJ)": 5.0, "r²SCAN-D4": -20.5, "LC-ωPBE-D3(BJ)": -3.8, "ωB97M-V in C-PCM": -46.8}, {"member": "HF₂⁻", "ωB97M-V": -45.5, "PBE0-D3(BJ)": -27.5, "r²SCAN-D4": -52.1, "LC-ωPBE-D3(BJ)": -33.4, "ωB97M-V in C-PCM": -73.6}, {"member": "HF with H₃O⁺", "ωB97M-V": -144.2, "PBE0-D3(BJ)": -118.2, "r²SCAN-D4": -131.5, "LC-ωPBE-D3(BJ)": -132.3, "ωB97M-V in C-PCM": -169.4}, {"member": "H₃PO₄", "ωB97M-V": -96.0, "PBE0-D3(BJ)": -82.7, "r²SCAN-D4": -102.6, "LC-ωPBE-D3(BJ)": -91.5, "ωB97M-V in C-PCM": -105.4}, {"member": "HCl", "ωB97M-V": -63.3, "PBE0-D3(BJ)": -43.9, "r²SCAN-D4": -65.6, "LC-ωPBE-D3(BJ)": -53.8, "ωB97M-V in C-PCM": -84.4}, {"member": "H₂O₂, keeping its O–O bond", "ωB97M-V": -34.1, "PBE0-D3(BJ)": -23.5, "r²SCAN-D4": -48.0, "LC-ωPBE-D3(BJ)": -24.1, "ωB97M-V in C-PCM": -56.7}], "agreement": {"margin": 4.0, "all methods": {"on_each_member's_sign": {"agree": 9, "disagree": 1}, "on_each_pair's_order": {"agree": 39, "disagree": 1, "too_close_to_tell": 5}}, "PBE0-D3(BJ) against ωB97M-V": {"on_each_member's_sign": {"agree": 9, "disagree": 1}, "on_each_pair's_order": {"agree": 41, "disagree": 1, "too_close_to_tell": 3}, "mean_difference": 18.4, "mean_absolute_difference_as_percent_of_the_mean_size": 30.9, "mean_absolute_difference_in_changes_between_members_as_percent_of_their_mean_size": 19.1}, "r²SCAN-D4 against ωB97M-V": {"on_each_member's_sign": {"agree": 10, "disagree": 0}, "on_each_pair's_order": {"agree": 41, "disagree": 1, "too_close_to_tell": 3}, "mean_difference": -2.34, "mean_absolute_difference_as_percent_of_the_mean_size": 11.9, "mean_absolute_difference_in_changes_between_members_as_percent_of_their_mean_size": 22.1}, "LC-ωPBE-D3(BJ) against ωB97M-V": {"on_each_member's_sign": {"agree": 9, "disagree": 0, "too_close_to_tell": 1}, "on_each_pair's_order": {"agree": 42, "disagree": 0, "too_close_to_tell": 3}, "mean_difference": 11.0, "mean_absolute_difference_as_percent_of_the_mean_size": 18.4, "mean_absolute_difference_in_changes_between_members_as_percent_of_their_mean_size": 10.3}, "ωB97M-V in C-PCM against ωB97M-V": {"on_each_member's_sign": {"agree": 10, "disagree": 0}, "on_each_pair's_order": {"agree": 42, "disagree": 0, "too_close_to_tell": 3}, "mean_difference": -21.2, "mean_absolute_difference_as_percent_of_the_mean_size": 35.6, "mean_absolute_difference_in_changes_between_members_as_percent_of_their_mean_size": 15.5}}}, {"quantity": "the free energy of the whole reaction with the neutral reagent, between separate molecules with no explicit water at 25 °C, in kJ/mol", "methods_and_checks": ["Each cluster is a free molecule, whose name gives the bond that breaks after a dash, or as atoms 1 and 2 of its SMILES, and one step's rate isn't a film's etch rate. The functionals' values are def2-TZVPD single points by PySCF 2.15.1, in SMD water unless another continuum is named, on B3LYP-D4's structures, which a learned potential proposed, and with B3LYP-D4's vibrations. Any CCSD(T) is Psi4 1.11's DLPNO, with MP2's correction to the basis limit and ωB97M-V's solvation. The separate reactants are the cluster alone, and the etchant with its waters, each at 1 mol/L but for water, which is pure.", "Against eight measured equilibria, ωB97M-V's net reactions are 28 kJ/mol (109%) too favourable for the four in which HF replaces a borate's OH, and 6 (47%) off on average for the rest.", {"for": ["HF"], "about": "Against the NBS tables (Wagman et al., J. Phys. Chem. Ref. Data 11, Suppl. 2, 1982), ωB97M-V in SMD hydrates a lone HF 14 kJ/mol (43%) too weakly, and a water 4 kJ/mol (16%) too strongly, which by itself makes the side with HF too high."}], "members": [{"member": "water", "note": "The form of [OH][Sc]([OH])(<-[OH2])[NH][Sc]([OH])([OH])<-[OH2] that is used has NH₂(Sc)(Sc) and OH(Sc) in place of the named form's NH(Sc)(Sc) and OH₂(Sc), since none was found that is clearly lower by ωB97M-V. The form of [NH2][Sc]([OH])([OH])<-[OH2] that is used has NH₃(Sc) and OH(Sc) in place of the named form's NH₂(Sc) and OH₂(Sc), since none was found that is clearly lower by ωB97M-V.", "ωB97M-V": -48.1, "PBE0-D3(BJ)": -40.7, "r²SCAN-D4": -45.8, "LC-ωPBE-D3(BJ)": -44.9, "CCSD(T)": -46.0, "ωB97M-V in C-PCM": -45.6}, {"member": "HF", "note": "The form of [OH][Sc]([OH])(<-[OH2])[NH][Sc]([OH])([OH])<-[OH2] that is used has NH₂(Sc)(Sc) and OH(Sc) in place of the named form's NH(Sc)(Sc) and OH₂(Sc), since none was found that is clearly lower by ωB97M-V. The form of [NH2][Sc]([OH])([OH])<-[OH2] that is used has NH₃(Sc) and OH(Sc) in place of the named form's NH₂(Sc) and OH₂(Sc), since none was found that is clearly lower by ωB97M-V.", "ωB97M-V": -114.1, "PBE0-D3(BJ)": -106.3, "r²SCAN-D4": -113.3, "LC-ωPBE-D3(BJ)": -114.4, "CCSD(T)": -110.7, "ωB97M-V in C-PCM": -108.2}, {"member": "H₃PO₄", "note": "The form of [OH][Sc]([OH])(<-[OH2])[NH][Sc]([OH])([OH])<-[OH2] that is used has NH₂(Sc)(Sc) and OH(Sc) in place of the named form's NH(Sc)(Sc) and OH₂(Sc), since none was found that is clearly lower by ωB97M-V. The form of [NH2][Sc]([OH])([OH])<-[OH2] that is used has NH₃(Sc) and OH(Sc) in place of the named form's NH₂(Sc) and OH₂(Sc), since none was found that is clearly lower by ωB97M-V.", "ωB97M-V": -106.3, "PBE0-D3(BJ)": -103.3, "r²SCAN-D4": -105.3, "LC-ωPBE-D3(BJ)": -108.5, "CCSD(T)": -107.6, "ωB97M-V in C-PCM": -97.1}, {"member": "HCl", "note": "The form of [OH][Sc]([OH])(<-[OH2])[NH][Sc]([OH])([OH])<-[OH2] that is used has NH₂(Sc)(Sc) and OH(Sc) in place of the named form's NH(Sc)(Sc) and OH₂(Sc), since none was found that is clearly lower by ωB97M-V. The form of [NH2][Sc]([OH])([OH])<-[OH2] that is used has NH₃(Sc) and OH(Sc) in place of the named form's NH₂(Sc) and OH₂(Sc), since none was found that is clearly lower by ωB97M-V.", "ωB97M-V": -118.3, "PBE0-D3(BJ)": -113.9, "r²SCAN-D4": -116.6, "LC-ωPBE-D3(BJ)": -114.2, "CCSD(T)": -119.0, "ωB97M-V in C-PCM": -115.3}, {"member": "H₂O₂, keeping its O–O bond", "note": "The form of [OH][Sc]([OH])(<-[OH2])[NH][Sc]([OH])([OH])<-[OH2] that is used has NH₂(Sc)(Sc) and OH(Sc) in place of the named form's NH(Sc)(Sc) and OH₂(Sc), since none was found that is clearly lower by ωB97M-V. The form of [NH2][Sc]([OH])([OH])<-[OH2] that is used has NH₃(Sc) and OH(Sc) in place of the named form's NH₂(Sc) and OH₂(Sc), since none was found that is clearly lower by ωB97M-V.", "ωB97M-V": -61.2, "PBE0-D3(BJ)": -52.5, "r²SCAN-D4": -65.5, "LC-ωPBE-D3(BJ)": -54.5, "CCSD(T)": -62.2, "ωB97M-V in C-PCM": -60.0}], "agreement": {"margin": 4.0, "all methods": {"on_each_member's_sign": {"agree": 5, "disagree": 0}, "on_each_pair's_order": {"agree": 8, "disagree": 0, "too_close_to_tell": 2}}, "PBE0-D3(BJ) against ωB97M-V": {"on_each_member's_sign": {"agree": 5, "disagree": 0}, "on_each_pair's_order": {"agree": 9, "disagree": 0, "too_close_to_tell": 1}, "mean_difference": 6.26, "mean_absolute_difference_as_percent_of_the_mean_size": 7.0, "mean_absolute_difference_in_changes_between_members_as_percent_of_their_mean_size": 7.7}, "r²SCAN-D4 against ωB97M-V": {"on_each_member's_sign": {"agree": 5, "disagree": 0}, "on_each_pair's_order": {"agree": 9, "disagree": 0, "too_close_to_tell": 1}, "mean_difference": 0.3, "mean_absolute_difference_as_percent_of_the_mean_size": 2.3, "mean_absolute_difference_in_changes_between_members_as_percent_of_their_mean_size": 7.3}, "LC-ωPBE-D3(BJ) against ωB97M-V": {"on_each_member's_sign": {"agree": 5, "disagree": 0}, "on_each_pair's_order": {"agree": 9, "disagree": 0, "too_close_to_tell": 1}, "mean_difference": 2.3, "mean_absolute_difference_as_percent_of_the_mean_size": 3.7, "mean_absolute_difference_in_changes_between_members_as_percent_of_their_mean_size": 11.5}, "CCSD(T) against ωB97M-V": {"on_each_member's_sign": {"agree": 5, "disagree": 0}, "on_each_pair's_order": {"agree": 9, "disagree": 0, "too_close_to_tell": 1}, "mean_difference": 0.5, "mean_absolute_difference_as_percent_of_the_mean_size": 1.9, "mean_absolute_difference_in_changes_between_members_as_percent_of_their_mean_size": 6.5}, "ωB97M-V in C-PCM against ωB97M-V": {"on_each_member's_sign": {"agree": 5, "disagree": 0}, "on_each_pair's_order": {"agree": 10, "disagree": 0}, "mean_difference": 4.36, "mean_absolute_difference_as_percent_of_the_mean_size": 4.9, "mean_absolute_difference_in_changes_between_members_as_percent_of_their_mean_size": 10.0}}}]}